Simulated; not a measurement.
{"formula": "NiPt2", "space_group": "C2/m", "property": "magnetocrystalline anisotropy and orbital moments", "method": {"name": "r²SCAN with spin–orbit coupling, in the projected form, by second variation, summed by tetrahedra", "program": "dft", "known_error": "On 20 ferromagnetic metals in our tests, given their measured structures and orders, it had the measured easy direction for 16 and the anisotropy constant within a factor of two for 10, but another order can reverse its sign. r²SCAN has no unique form for spins that can tilt. On 60 random magnets with small cells, in the DFT code but with smearing, older PAW data and coarser k-meshes, the spin–orbit part in its multicollinear form, which we trust less, differed from the projected form's by a median of 21%, and had the other sign for 6. In the projected form, second variation came within 10% of self-consistent runs for 56 of the 58 of those that had both."}, "notes": ["With so heavy an element, second variation can be a third off a self-consistent result.", "The anisotropy is for 0 K, and includes the dipolar energy. We haven't tested the orbital moments against measurements.", "An element's sites are numbered as they come in the structure.", "The remaining notes are on the crystal's structure and ground state.", "r²SCAN can give a metal moments that are too large, or that the real one lacks, and can choose the wrong order."], "caution": "The crystal's structure or ground state is in some doubt; see the notes after the results.", "structure": {"cell": {"a": 9.029, "b": 2.742, "c": 7.485, "beta": 114.91}, "sites": [["Ni", "4i", 0.1736, 0, 0.0906], ["Pt", "4i", 0.169, 0, 0.5914], ["Pt", "4i", 0.4901, 0, 0.221]], "relaxed_in": "r²SCAN", "starting_structure": "a calculated one from the Alexandria database"}, "values": {"anisotropy_constant_MJ_per_m3": 3.24, "anisotropy_energy_meV_per_magnetic_atom": 0.85, "easy_axis": "[0.77 0 1]", "hard_axis": "[1 0 −1]", "direction_is_clear_of_the_k_point_error": true, "orbital_moments_μB": {"spins along [0.77 0 1]": {"Ni": 0.027, "Pt1": 0.019, "Pt2": 0.06}, "spins along b": {"Ni": -0.003, "Pt1": 0.052, "Pt2": 0.091}}}, "ground_state": {"method": "r²SCAN", "program": "dft", "energy_above_hull_meV_per_atom": 30, "magnetic_order": "antiferromagnetic", "kind_of_order_is_decided_in_this_method": false}, "notes_on_the_results": {"notes": ["In the calculated order, spins are parallel out to 5.48 Å, and opposed in all of the Ni–Ni pairs at 5.85 Å and in none at 6.11 Å. The real crystal's pattern can be another.", "Spin–orbit coupling is added to the collinear state by second variation. In r²SCAN the spin moments within atomic spheres are Ni ±1.12, Pt1 ±0.17, Pt2 ±0.27 μB.", "The easiest direction is [0.77 0 1]. Spins along b cost 0.85 meV per magnetic atom more, and along [1 0 −1], the hardest, 2.36. The barrier between the first two is K = 3.24 MJ/m³, to within about 0.13 from the k-points and how they are summed.", "In meV per magnetic atom, the energy along b less that along [0.77 0 1] is made of +0.93 from spin–orbit coupling in second variation with smearing, −0.06 from removing the smearing and −0.02 from the dipolar fields between the atoms (without a sample's shape). Half the change in each element's spin–orbit energy is Ni +0.27, Pt +0.60. That splits what two elements cause together equally between them, and would add up to the first part if second order were exact.", "Orbital moments are means over a site's atoms, projected on orthogonalised (Löwdin) atomic orbitals, in second variation, and positive where parallel to the atom's spin.", "The dipolar part is summed over the spin density of the run without spin–orbit coupling. It leaves out each atom's field on itself, taking an atom to be all the points that lie nearest to it.", "In its projected form, r²SCAN sees the spin density only along the direction that is being tested, so a tilt of the spins away from that direction has no exchange field.", "The finest k-mesh has 8,100 points. The directions' energies are summed on it by tetrahedra, which have no smearing but converge more slowly with the k-mesh. The density, the spin and orbital moments and the elements' shares have a Gaussian smearing of 0.1 eV. The PAW data and the cutoff, of 627 eV, are the defaults of the DFT code.", "The remaining notes are on the crystal's structure and ground state.", "The crystal lies 30 meV per atom above another structure of this formula, one from Alexandria in space group I4/mmm.", "The magnetic order is undecided, since the lowest states are too close to rank with confidence."]}, "run_times": {"this_property": ["r²SCAN single point (12 atoms, 300 k-points, spin-polarised): 29 s on 8 vCPUs (Intel Xeon).", "NumPy and SciPy, dipolar sum over the spin density: 3 s on 8 vCPUs (Intel Xeon).", "r²SCAN single point with force-theorem magnetic anisotropy, continued from the converged state, 2 runs (12 atoms, 300 k-points, spin-polarised): 8.5 min (2,400-point k-mesh for the non-self-consistent bands) and 20 min (8,100-point k-mesh for the non-self-consistent bands) on 8 vCPUs (Intel Xeon).", "Together these used 3.8 vCPU-hours."]}}